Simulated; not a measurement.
{"formula": "SrYCuSe3", "space_group": "P2_1/m", "property": "effective masses", "method": {"name": "r²SCAN+rVV10 without spin–orbit coupling or phonons, as the bare bands' conductivity masses, averaged over each edge's carriers at 300 K", "program": "The DFT code and BoltzTraP2 26.3.1"}, "notes": ["A carrier's mass is the harmonic mean over directions.", "The distance to the next band is the least at one k-point, among the states within 0.1 eV of the edge.", "Values are capped at 50 mₑ. A heavier mass is only rough, and the interpolation's noise can make it far too light.", "The remaining notes are on the crystal's structure and ground state.", "r²SCAN+rVV10 puts Cu's and Ag's filled d levels too high, so such a compound's gap is typically 0.6 to 1.1 eV too narrow, and can close."], "caution": "Some of these results are doubtful; see the notes after them.", "structure": {"cell": {"a": 8.497, "b": 4.057, "c": 8.975, "beta": 103.84}, "sites": [["Sr", "2e", 0.1886, 0.25, 0.2405], ["Y", "2e", 0.6744, 0.25, 0.1663], ["Cu", "2e", 0.079, 0.25, 0.5825], ["Se", "2e", 0.1005, 0.25, 0.8632], ["Se", "2e", 0.5624, 0.25, 0.8342], ["Se", "2e", 0.7781, 0.25, 0.4865]], "relaxed_in": "r²SCAN+rVV10", "starting_structure": "a calculated one from the Alexandria database"}, "values": {"electron_mass_mₑ": 0.5, "electron_masses_by_direction_mₑ": {"along b": 0.29, "along a": 0.4, "normal to the ab plane": "over 50"}, "electron_density_of_states_mass_mₑ": 1.2, "effective_density_of_conduction_states_at_300_K_per_cm3": 3.5e+19, "conduction_bottom_at": "Γ", "distance_to_the_next_conduction_band_eV": 0.56, "hole_mass_mₑ": 1.2, "hole_masses_by_direction_mₑ": {"along b": 0.41, "at 12° from [101]": 8.8, "at 9° from [10−1]": 38}, "hole_density_of_states_mass_mₑ": 3.4, "effective_density_of_valence_states_at_300_K_per_cm3": 1.6e+20, "valence_top_at": "Γ", "distance_to_the_next_valence_band_eV": 0.2}, "ground_state": {"method": "r²SCAN+rVV10", "program": "dft", "energy_above_hull_meV_per_atom": 21, "magnetic_order": "none"}, "notes_on_the_results": {"notes": ["Electrons, whose edge lies at Γ: 0.29 mₑ along b, 0.40 along a and 51 normal to the ab plane, with a harmonic mean of 0.50. Their density-of-states mass, with all bands and valleys, is 1.24 mₑ. At the edge's own wavevector, the next band lies 0.62 eV higher. Among the states within 0.1 eV of the edge, that vertical distance falls to about 0.56 eV.", "The gap of these bands, 0.85 eV, is well under HSE06's with spin–orbit coupling, 1.48, so a light band's mass is probably too light.", "The remaining notes are on the crystal's structure and ground state.", "The crystal lies 21 meV per atom above another structure of this formula, one built by analogy with a form of SrGdCuSe₃, in space group Pnma."], "on_the_method": {"known_error": "These bands' gap is far from HSE06's, which our tests don't cover, and a light band's mass can then be off by a factor of two or more."}}, "run_times": {"this_property": ["r²SCAN+rVV10 single point with band energies, 6 runs (12 atoms, 72 k-points): from 9 s (bands at 56 k-points) to 32 s (bands at 258 k-points) on 16 vCPUs, summing to 1.8 min.", "r²SCAN+rVV10 single point with band energies (12 atoms, 72 k-points, bands at 2 k-points): 24 s on 4 vCPUs (Intel Xeon).", "BoltzTraP2, band interpolation and Boltzmann transport (12 atoms, 3 bands, 675 irreducible k-points): 20 s on 4 vCPUs (AMD EPYC).", "Together these used 31 vCPU-minutes."]}}